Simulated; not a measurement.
{"formula": "Sc3Ni2Ga9", "space_group": "Immm", "property": "electric field gradients and quadrupole couplings", "method": {"name": "r²SCAN", "program": "our DFT code", "known_error": "In our tests on 74 crystals, 83 quadrupole couplings of various elements lay typically 10% from the measured ones, and within 25% four times in five, though small ones can be far off."}, "notes": ["The gradients are for atoms at rest. Vzz is the tensor's principal value of largest size. A coupling is the size of eQVzz/h, for the isotope's tabulated quadrupole moment Q (Stone, IAEA, INDC(NDS)-0833, 2021). A site's number counts its element's sites in the structure's order.", "The gradient at Ni is less sure than the known error says. In our repeats of gradients over 0.3 × 10²¹ V/m² that passed our other checks, our DFT code's and VASP's sizes differed by over a quarter at 17 of 48 sites of Ni and 12 of 44 of Ir, against 4% of all others."], "caution": "Some of these results are doubtful; see the notes after them.", "values": {"sites": {"Sc1": {"Vzz_1e21_V_per_m2": 1.54, "asymmetry": 0.85, "isotope": "45Sc", "quadrupole_coupling_size_MHz": 8.19, "highest_NQR_line_MHz": 1.62}, "Sc2": {"Vzz_1e21_V_per_m2": -1.51, "asymmetry": 0.7, "isotope": "45Sc", "quadrupole_coupling_size_MHz": 8.04, "highest_NQR_line_MHz": 1.63}, "Ni": {"Vzz_1e21_V_per_m2": 0.31, "asymmetry": 0.3, "isotope": "61Ni", "quadrupole_coupling_size_MHz": 1.22, "highest_NQR_line_MHz": 0.619}, "Ga1": {"Vzz_1e21_V_per_m2": 3.01, "asymmetry": 0.97, "Vzz_axis": "along b", "isotope": "69Ga", "quadrupole_coupling_size_MHz": 12.5, "highest_NQR_line_MHz": 7.13}, "Ga2": {"Vzz_1e21_V_per_m2": 5.26, "asymmetry": 0.5, "Vzz_axis": "at 56° to its shortest bond (to Ni)", "isotope": "69Ga", "quadrupole_coupling_size_MHz": 21.7, "highest_NQR_line_MHz": 11.3}, "Ga3": {"Vzz_1e21_V_per_m2": 3.2, "asymmetry": 0.91, "Vzz_axis": "at 79° to its shortest bond (to Ni)", "isotope": "69Ga", "quadrupole_coupling_size_MHz": 13.2, "highest_NQR_line_MHz": 7.48}}}, "structure": {"cell": {"a": 3.989, "b": 9.581, "c": 11.695}, "sites": [["Sc", "2a", 0, 0, 0], ["Sc", "4i", 0, 0, 0.3152], ["Ni", "4h", 0, 0.2041, 0.5], ["Ga", "2d", 0.5, 0, 0.5], ["Ga", "8l", 0, 0.2851, 0.1292], ["Ga", "8l", 0, 0.3718, 0.3439]], "relaxed_in": "r²SCAN", "starting_structure": "a calculated one from the Alexandria database"}, "ground_state": {"method": "r²SCAN", "program": "our DFT code", "energy_above_hull_meV_per_atom": 29, "magnetic_order": "none"}, "notes_on_the_results": {"notes": ["By Löwdin's projections, Ga1's p orbital along the axis of Vzz holds 0.73 electrons, and the two across it 0.87 each on average; Ga2's p orbital along the axis of Vzz holds 0.69 electrons, and the two across it 0.83 each on average; Ga3's p orbital along the axis of Vzz holds 0.76 electrons, and the two across it 0.84 each on average. These counts move charge from anions to cations, so they compare only between sites with like neighbours, and to about 0.03 electron. In our tests an imbalance of under 0.2 electron followed the gradient poorly.", "At Sc1, Sc2 and Ni, a coarser mesh of k-points may change the gradient by up to a quarter, or by 0.04 × 10²¹ V/m² where it is small.", "Where the asymmetry is near 1, Vzz's sign and axis say little."]}, "run_times": {"this_property": ["Our DFT code, r²SCAN single point with electric field gradients, 2 runs (14 atoms): 15 s (432 k-points) and 25 s (864 k-points) on 16 vCPUs (AMD EPYC).", "Our DFT code, r²SCAN single point (14 atoms, 375 k-points): 23 s on 16 vCPUs (AMD EPYC).", "Together these used 17 vCPU-minutes."]}}